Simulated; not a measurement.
{"material": "amorphous La₀.₈Ga₀.₂O₁.₅ on 4H-SiC", "family": "amorphous insulators on GaN and silicon carbide", "design": {"channel": "4H-SiC", "host": "La", "guest": "Ga", "share": 0.2, "nitrogen": 0}, "what": "one cell of amorphous La₀.₈Ga₀.₂O₁.₅", "formula": "Ga8La32O60", "method": "Quenched from the melt with the learned potential PET-MAD, which also gave the vibrations, and relaxed with its cell in r²SCAN (our DFT code). The gap with vibrations is from one snapshot, so its difference from the gap at rest is noisy. A gap is at Γ. It passes over one filled level for every 20 anions, and up to as many empty ones that are spread over fewer than ten atoms. The optical permittivity is from r²SCAN in VASP.", "check_against_measurements": {"summary": "Barriers for holes were compared with 18 photoemission values from three groups, mostly of simple oxides on GaN. A change of insulator within one group's values was 0.63 eV off, against 1.03 eV for predicting no change, but among the metal oxides alone it was hardly better than predicting no change. Barriers for electrons failed the same check (1.6 eV off, no better than no change), and oxynitrides, the interface's own dipole and the other properties are unchecked.", "properties": {"barrier for holes": {"bar": "missed, with an error in a change of 0.63 eV, where 0.5 was allowed and predicting no change gives 1.03", "least_change_taken_as_resolved": "0.65 eV"}}, "failed": {"barrier for electrons": "an error in a change of 1.63 eV, against a bar of 0.50 and 1.60 for predicting no change"}}, "known_limit": "Against 12 measured cases on GaN and SiC, ten of this method's conduction edges were within about 0.8 eV, as often high as low. MgO's was about 3 eV too low, and that of an oxide of Al and Ti 1.5 eV too high. So a change in the barrier for electrons between insulators was no better than predicting none.", "caveats": ["By our own rule, a cell is partly crystallised if its cations' strongest Bragg peak is over half a perfect crystal's. Glassy ones have 0.15 to 0.4 of it, and some lie between.", "The hybrid's gaps of these glasses can miss those of real films by about 2 eV either way. Silica's is 9.9 eV against a measured 8.9 (Afanas'ev and Stesmans, 2000), and MgO's barriers on GaN are 2.3 eV for holes and 0.1 for electrons, against a measured 1.2 and 2.8 (Supardan and colleagues, 2019)."], "quench_ps": 14.4, "partly_crystallised": false, "density_g_cm3": 5.877, "optical_permittivity_zz": 3.986, "gap_ev": {"r2scan": 3.916, "hse06": 4.92, "dielectric_dependent_pbe0": 5.661, "dielectric_dependent_pbe0_with_vibrations": 5.229}, "cations": {"Ga": {"anions_around": 4.0, "median_bond_angstrom": 1.852}, "La": {"anions_around": 6.375, "median_bond_angstrom": 2.457}}, "largest_force_left_ev_angstrom": 0.311, "structure_from_learned_potential": {"lattice_angstrom": [[11.801, 0.0, 0.0], [0.0, 11.801, 0.0], [0.0, 0.0, 11.801]], "sites_fractional": [["Ga", 0.1336, 0.4863, 0.2356], ["O", 0.5826, 0.0638, 0.194], ["O", 0.8538, 0.887, 0.1602], ["La", 0.6611, 0.2467, 0.5566], ["La", 0.2854, 0.4645, 0.9785], ["La", 0.8695, 0.7108, 0.5556], ["La", 0.5559, 0.8356, 0.5082], ["La", 0.9326, 0.9934, 0.3263], ["O", 0.0892, 0.9683, 0.9088], ["O", 0.9958, 0.7857, 0.6916], ["O", 0.8863, 0.9418, 0.5358], ["La", 0.1364, 0.1906, 0.1707], ["O", 0.1635, 0.5547, 0.6159], ["La", 0.4229, 0.7768, 0.8954], ["O", 0.2126, 0.7705, 0.2826], ["La", 0.3686, 0.7034, 0.1746], ["La", 0.7739, 0.7042, 0.9749], ["O", 0.9083, 0.5409, 0.4424], ["Ga", 0.12, 0.7153, 0.4023], ["La", 0.061, 0.9652, 0.6395], ["O", 0.2051, 0.5675, 0.126], ["O", 0.1908, 0.3485, 0.2792], ["La", 0.8271, 0.5981, 0.2718], ["O", 0.6903, 0.9384, 0.378], ["La", 0.3968, 0.3571, 0.2985], ["Ga", 0.7856, 0.4304, 0.7072], ["O", 0.7581, 0.5057, 0.9818], ["O", 0.704, 0.7881, 0.6306], ["La", 0.92, 0.3585, 0.4033], ["Ga", 0.7562, 0.0152, 0.4994], ["Ga", 0.5506, 0.6293, 0.3779], ["O", 0.2481, 0.7436, 0.7979], ["La", 0.639, 0.2384, 0.874], ["O", 0.4708, 0.8691, 0.0796], ["Ga", 0.2249, 0.9452, 0.9827], ["La", 0.4621, 0.0697, 0.0323], ["O", 0.6209, 0.2799, 0.0586], ["La", 0.0712, 0.7219, 0.8553], ["O", 0.6985, 0.6727, 0.4029], ["O", 0.0883, 0.3447, 0.5124], ["La", 0.2038, 0.1679, 0.8536], ["O", 0.5798, 0.0434, 0.8697], ["O", 0.1003, 0.053, 0.4528], ["O", 0.3207, 0.1451, 0.3305], ["O", 0.7535, 0.4134, 0.2546], ["La", 0.4287, 0.0339, 0.7003], ["La", 0.5062, 0.0861, 0.3815], ["O", 0.6301, 0.3912, 0.7163], ["O", 0.9597, 0.6571, 0.0303], ["O", 0.3454, 0.9735, 0.882], ["O", 0.4496, 0.2017, 0.5773], ["O", 0.677, 0.6711, 0.1436], ["La", 0.923, 0.0133, 0.0189], ["O", 0.0248, 0.1654, 0.7448], ["O", 0.829, 0.1594, 0.938], ["La", 0.6024, 0.626, 0.709], ["La", 0.6413, 0.8631, 0.2018], ["O", 0.3257, 0.3929, 0.4933], ["O", 0.9793, 0.758, 0.3482], ["O", 0.5709, 0.2648, 0.3598], ["O", 0.9268, 0.1554, 0.2026], ["O", 0.9834, 0.4639, 0.2095], ["O", 0.8437, 0.8817, 0.8991], ["O", 0.2231, 0.7996, 0.0352], ["O", 0.1264, 0.2973, 0.0027], ["O", 0.6228, 0.753, 0.8593], ["La", 0.5893, 0.4831, 0.0938], ["O", 0.8262, 0.3569, 0.5758], ["La", 0.0568, 0.4106, 0.7088], ["Ga", 0.884, 0.1974, 0.7943], ["O", 0.805, 0.582, 0.7078], ["La", 0.2419, 0.9487, 0.3644], ["O", 0.4187, 0.5608, 0.757], ["La", 0.234, 0.1999, 0.5188], ["O", 0.0833, 0.5193, 0.8722], ["O", 0.235, 0.073, 0.6716], ["O", 0.7907, 0.1528, 0.4254], ["La", 0.9489, 0.4478, 0.0034], ["O", 0.1736, 0.8106, 0.5127], ["O", 0.8787, 0.3586, 0.8133], ["La", 0.7218, 0.2233, 0.214], ["O", 0.0897, 0.974, 0.2072], ["O", 0.7563, 0.1527, 0.7161], ["O", 0.3955, 0.3756, 0.1037], ["O", 0.6216, 0.031, 0.5796], ["La", 0.0598, 0.779, 0.1532], ["O", 0.4306, 0.6018, 0.0156], ["O", 0.4863, 0.5382, 0.2721], ["Ga", 0.189, 0.4656, 0.4912], ["O", 0.4272, 0.2313, 0.8388], ["O", 0.3945, 0.9629, 0.491], ["La", 0.4103, 0.372, 0.6906], ["O", 0.2588, 0.0834, 0.056], ["O", 0.2257, 0.3239, 0.7337], ["O", 0.1626, 0.5654, 0.3743], ["La", 0.7094, 0.9326, 0.771], ["O", 0.4949, 0.7748, 0.3198], ["O", 0.4931, 0.6359, 0.526], ["La", 0.3093, 0.6924, 0.6275], ["O", 0.4633, 0.8274, 0.6941]]}, "structure_after_r2scan": {"lattice_angstrom": [[12.177, -0.291, -0.717], [-0.291, 11.188, -0.208], [-0.717, -0.208, 12.422]], "sites_fractional": [["Ga", 0.1179, 0.4744, 0.2556], ["O", 0.576, 0.0647, 0.1753], ["O", 0.8582, 0.8431, 0.1248], ["La", 0.64, 0.2524, 0.5483], ["La", 0.2736, 0.4117, 0.002], ["La", 0.8403, 0.7305, 0.5722], ["La", 0.5263, 0.8708, 0.5083], ["La", 0.9352, 0.9627, 0.3038], ["O", 0.1023, 0.9485, 0.9541], ["O", 0.998, 0.8035, 0.6882], ["O", 0.8709, 0.9373, 0.5049], ["La", 0.1421, 0.1732, 0.1932], ["O", 0.1699, 0.5412, 0.6353], ["La", 0.4249, 0.7392, 0.9024], ["O", 0.2235, 0.7413, 0.2558], ["La", 0.3705, 0.6941, 0.1719], ["La", 0.7759, 0.6983, 0.9647], ["O", 0.9375, 0.5866, 0.4615], ["Ga", 0.0607, 0.6755, 0.4332], ["La", 0.0505, 0.9751, 0.6033], ["O", 0.244, 0.4774, 0.1865], ["O", 0.0747, 0.3266, 0.2967], ["La", 0.8312, 0.6043, 0.2665], ["O", 0.7487, 0.9831, 0.3038], ["La", 0.3918, 0.388, 0.3166], ["Ga", 0.7842, 0.4508, 0.7044], ["O", 0.7696, 0.4724, 0.9683], ["O", 0.6851, 0.8241, 0.631], ["La", 0.9244, 0.3569, 0.4355], ["Ga", 0.761, 0.0308, 0.4493], ["Ga", 0.5708, 0.6552, 0.3687], ["O", 0.2596, 0.7768, 0.7849], ["La", 0.6783, 0.2829, 0.8861], ["O", 0.4744, 0.8269, 0.0709], ["Ga", 0.254, 0.9376, 0.027], ["La", 0.4752, 0.1452, 0.0314], ["O", 0.6477, 0.2722, 0.0704], ["La", 0.0904, 0.7361, 0.8484], ["O", 0.7191, 0.6934, 0.3875], ["O", 0.1039, 0.3164, 0.544], ["La", 0.1599, 0.1259, 0.8607], ["O", 0.5645, 0.0828, 0.87], ["O", 0.0997, 0.0442, 0.4359], ["O", 0.2958, 0.1932, 0.3284], ["O", 0.8037, 0.4047, 0.2842], ["La", 0.4028, 0.0297, 0.7432], ["La", 0.4544, 0.0806, 0.3077], ["O", 0.6317, 0.4081, 0.7153], ["O", 0.9643, 0.6599, 0.9726], ["O", 0.3246, 0.0212, 0.9174], ["O", 0.4424, 0.1984, 0.6415], ["O", 0.6845, 0.6485, 0.1274], ["La", 0.9271, 0.0076, 0.0195], ["O", 0.0048, 0.1514, 0.7312], ["O", 0.8373, 0.1515, 0.9076], ["La", 0.5951, 0.6439, 0.691], ["La", 0.6403, 0.8539, 0.1793], ["O", 0.3266, 0.3923, 0.505], ["O", 0.9976, 0.76, 0.3173], ["O", 0.5344, 0.2639, 0.3726], ["O", 0.9057, 0.1224, 0.1804], ["O", 0.0051, 0.545, 0.1729], ["O", 0.8278, 0.8832, 0.8903], ["O", 0.234, 0.7724, 0.0239], ["O", 0.1262, 0.2498, 0.0148], ["O", 0.6116, 0.7545, 0.8578], ["La", 0.572, 0.4648, 0.0844], ["O", 0.8032, 0.3901, 0.5711], ["La", 0.0826, 0.3941, 0.7298], ["Ga", 0.8725, 0.1921, 0.7708], ["O", 0.7929, 0.6124, 0.7236], ["La", 0.2111, 0.9055, 0.3601], ["O", 0.4225, 0.5894, 0.7423], ["La", 0.2643, 0.1815, 0.5143], ["O", 0.1098, 0.5079, 0.8902], ["O", 0.2216, 0.068, 0.6784], ["O", 0.8048, 0.189, 0.4311], ["La", 0.9584, 0.4515, 0.9902], ["O", 0.1513, 0.7941, 0.5088], ["O", 0.8869, 0.3636, 0.7937], ["La", 0.7412, 0.1997, 0.2263], ["O", 0.087, 0.9628, 0.1961], ["O", 0.737, 0.1491, 0.6966], ["O", 0.413, 0.3193, 0.1261], ["O", 0.6192, 0.0469, 0.4782], ["La", 0.063, 0.7519, 0.1355], ["O", 0.41, 0.5709, 0.0149], ["O", 0.5084, 0.5472, 0.2616], ["Ga", 0.19, 0.4484, 0.5109], ["O", 0.4928, 0.3432, 0.9076], ["O", 0.3696, 0.9892, 0.4597], ["La", 0.4169, 0.3782, 0.7397], ["O", 0.3096, 0.035, 0.1444], ["O", 0.2447, 0.3151, 0.8146], ["O", 0.1497, 0.5491, 0.3981], ["La", 0.6908, 0.9552, 0.7871], ["O", 0.5116, 0.8027, 0.3115], ["O", 0.5135, 0.6518, 0.5006], ["La", 0.2985, 0.7048, 0.6276], ["O", 0.4592, 0.8493, 0.6778]]}, "run_times": ["r²SCAN and HSE06 on the channel's crystal in our DFT code (8 atoms): 8 s on 16 vCPUs (Intel Xeon).", "melt, quench and vibrations of the glass with PET-MAD, 6 runs (100 atoms): 1,781 to 2,441 s each on 4 vCPUs (AMD EPYC).", "r²SCAN relaxation of the glass in our DFT code, 6 runs (100 atoms): 227 to 1,000 s each on 16 vCPUs (AMD EPYC, Intel Xeon).", "levels of the glass in our DFT code, once with HSE06 and twice with dielectric-dependent PBE0, 6 runs (100 atoms): 299 to 609 s each on 16 vCPUs (AMD EPYC).", "melt and quench of the insulator on the channel with PET-MAD, 10 runs (270 atoms): 786 to 2,167 s each on 16 vCPUs (AMD EPYC, Intel Xeon).", "r²SCAN relaxation of the stack in our DFT code, 10 runs (366 atoms): 319 to 1,070 s each on 16 vCPUs (AMD EPYC, Intel Xeon)."]}